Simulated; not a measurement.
{"formula": "Cu2GaF6", "space_group": "Pnnm", "property": "magnetic ground state among collinear orders", "method": {"name": "r²SCAN+U (U = 3 eV on Cu)", "program": "dft", "known_error": "It can choose the wrong order, or give one to a crystal that really has none, and on three antiferromagnets of divalent Cu in our tests, r²SCAN with a U made the strongest coupling 1.3 to 1.9 times the measured one. Its competing phases and elements may have used one too. Put on one zero, their energies agreed within 0.13 meV per atom in nine of ten, but about one magnetic run in fifty ended in another state."}, "notes": ["The moments are spins alone, and a site's is that within a sphere whose radius is about 0.4 of its atom's shortest bond.", "A label such as F1 counts that element's sites, in the structure's order.", "In our tests on five chlorides and bromides, the gap in r²SCAN with a U was up to 1.5 eV too narrow. We have tested no fluoride, whose gap may be several eV too narrow."], "caution": "Some of these results are doubtful; see the notes after them.", "structure": {"cell": {"a": 4.839, "b": 5.441, "c": 8.585}, "sites": [["Cu", "4e", 0, 0, 0.1897], ["Ga", "2c", 0, 0.5, 0], ["F", "4g", 0.1773, 0.1851, 0], ["F", "8h", 0.2318, 0.6322, 0.1561]], "relaxed_in": "r²SCAN+U (U = 3 eV on Cu)", "starting_structure": "a calculated one from the Alexandria database"}, "values": {"magnetic_order": "ferromagnetic", "kind_of_order_is_decided_in_this_method": false, "net_moment_μB_per_formula_unit": 1.0, "magnetisation_T": 0.1, "site_moments_μB": {"Cu": 0.43, "F1": 0.04}, "list_of_orders": [{"order": "parallel spins", "energy_meV_per_magnetic_atom": 0}, {"order": "spins opposed in none of the Cu–Cu pairs at 3.26 Å, half at 3.78 Å and none at 5.44 Å", "energy_meV_per_magnetic_atom": 1.2}, {"order": "spins opposed in none of the Cu–Cu pairs at 3.26 Å, half at 3.78 Å and all at 5.44 Å", "energy_meV_per_magnetic_atom": 1.2}, {"order": "spins opposed in none of the Cu–Cu pairs at 3.26 Å and all at 3.78 Å", "energy_meV_per_magnetic_atom": 2.5}, {"order": "spins opposed in all of the Cu–Cu pairs at 3.26 Å and half at 3.78 Å", "energy_meV_per_magnetic_atom": 30}]}, "ground_state": {"method": "r²SCAN+U", "program": "dft", "energy_above_hull_meV_per_atom": 77}, "notes_on_the_results": {"notes": ["By their coarse meshes of k-points, the list's energies can be several meV off.", "The lowest calculated mixture of competing phases rests on the fitted energy of Cu, with which that metal's compounds are usually off by 0.1 eV for each of its atoms, and seldom by over 0.3. Alloys and other metal-rich compounds of Cu are left out in r²SCAN+U, and one of them might lower the mixture.", "The magnetic order is undecided, since the lowest states are too close to rank with confidence. One of them has opposed spins and no net moment, and the values are for another.", "This is the lowest state found from 16 collinear starts. The list's distances and energies, per Cu, are from rougher runs with fewer k-points, on the structure relaxed from parallel spins. With the full k-points, and relaxed only where that promised a gain, the best other state lies 1.2 meV per Cu higher. The list leaves out further states, from +21 up.", "The electrons with a U may settle in several states, and this is the lowest that a search found in this cell."]}}